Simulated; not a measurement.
{"formula": "VB", "space_group": "Cmcm", "property": "dilute substitutional solute", "of": {"solute": "Bi"}, "method": {"name": "r²SCAN supercell, relaxed in a fixed cell and corrected for its strain", "program": "dft", "known_error": "In pure non-magnetic metals, plain r²SCAN missed 22 measured heats of solution by 0.13 eV on average and up to 0.5, 32 changes of volume by 0.6 Å³ and up to 3.8, with transition metals' the worst, and 18 bindings with a vacancy by 0.07 eV and up to 0.2, and all three heats at saturation were 0.3 to 0.7 eV too high; no compound was checked."}, "notes": ["One atom of Bi took the place of one of V or B in a supercell of 96 atoms that repeats every 10.0 Å, and the atoms were relaxed in the fixed cell. Each of two unlike sites was calculated.", "No site between the atoms was calculated. Each relaxation kept its starting symmetry, so a lower form with less would have been missed. Zero-point motion and the entropy of vibrations are left out."], "caution": "Some of these results are doubtful; see the notes after them.", "structure": {"cell": {"a": 3.031, "b": 8.004, "c": 2.957}, "sites": [["V", "4c", 0, 0.1476, 0.25], ["B", "4c", 0, 0.4373, 0.25]], "relaxed_in": "r²SCAN", "starting_structure": "a measured one from the Crystallography Open Database"}, "values": {"replaces": "V", "heat_of_solution_from_its_element_eV": 7.78, "chemical_potential_of_the_replaced_atom_for_that_heat_from_its_element_eV": -1.21, "heat_of_solution_at_saturation_eV": 7.78, "change_of_volume_Å3_per_solute_atom": 11.1}, "ground_state": {"method": "r²SCAN", "program": "dft", "energy_above_hull_meV_per_atom": 0, "magnetic_order": "none"}, "notes_on_the_results": {"notes": ["Its heat of solution on V is 7.78 eV, counted from rhombohedral Bi (space group R-3m). That is for the growth of the host that favours the solute most, with a chemical potential, counted from the element at 0 K, of −1.21 eV for V, in equilibrium with solid V₅B₆ from the Materials Project. It would be 9.24 eV on B, in the growth that favours each. So those differences aren't site preferences. In a growth in which the host is poorest in V, the Bi prefers the site of V to that of B by 2.36 eV. In a growth in which the host is poorest in B, the Bi prefers the site of V to that of B by 0.56 eV. None of the compounds of Bi that were calculated would form first in that growth, so the heat at saturation is the same. The higher that is, the less dissolves.", "Relaxing moves the nearest atoms: 7 B by 0.15 Å outwards on average. By the cell's stress and the host's bulk modulus, each atom of Bi would swell the crystal by 11.1 Å³, or 124% of a mean atom's volume. For the fixed cell's strain, 0.08 eV has been taken off its energy there. For so large a misfit, larger cells changed the heats by up to 0.2 eV in our tests. No moment was put on the solute."]}, "run_times": {"this_property": ["Choice of a supercell: 3 s on 16 vCPUs (AMD EPYC).", "r²SCAN single point, 7 runs: from 20 s (4 atoms, 4,608 k-points) to 5.9 min (96 atoms, 192 k-points) on 16 vCPUs (AMD EPYC), summing to 14 min.", "r²SCAN relaxation in a fixed cell, 4 runs (96 atoms, 3×3×3 k-mesh): from 60 s (4 steps) to 1.7 min (7 steps) on 16 vCPUs (AMD EPYC), summing to 5.2 min.", "Together these used 5.0 vCPU-hours.", "Its runs, timed or not, include those on the perfect crystal, but not any shared ones behind its elements' energies and its competing phases."]}}